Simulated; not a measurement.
{"formula": "BaSrBiSbO6", "space_group": "P-1", "property": "Mössbauer parameters", "of": {"nucleus": "121Sb"}, "method": {"name": "r²SCAN", "program": "dft", "known_error": "In our tests its isomer shifts missed 16 measured ones by 0.5 mm/s on average, and its quadrupole couplings missed 83 measured ones of various elements, three of them Sb's, by 10% in the median."}, "notes": ["The parameters are for atoms at rest. Velocities are for the γ ray of 37.13 keV. The coupling is eQVzz, for the ground level's tabulated quadrupole moment Q of −543 mb (Stone, IAEA, INDC(NDS)-0833, 2021). A site's number counts its element's sites in the structure's order.", "The isomer shift is against InSb, from the density at the nucleus by a straight line that is fitted to the measured shifts of 16 sites. In our tests that line put InSb itself at +0.47 mm/s, and not at zero. How well it ranks similar crystals hasn't been tested.", "Spin–orbit coupling is left out, which can move the gradients at and beside Bi and Sb. In our tests it moved some heavy elements' by next to nothing, and Bi's in Bi₂Se₃ by over half.", "The remaining notes are on the crystal's structure and ground state.", "With spin–orbit coupling a gap in r²SCAN is usually too narrow, so it needn't be nearer the real one than the gap without."], "structure": {"cell": {"a": 5.999, "b": 6.007, "c": 8.468, "alpha": 89.58, "beta": 89.41, "gamma": 89.85}, "sites": [["Ba", "2i", 0.0041, 0.5198, 0.2505], ["Sr", "2i", 0.4905, 0.0302, 0.2476], ["Bi", "1a", 0, 0, 0], ["Bi", "1h", 0.5, 0.5, 0.5], ["Sb", "1b", 0, 0, 0.5], ["Sb", "1e", 0.5, 0.5, 0], ["O", "2i", 0.0861, 0.9965, 0.7289], ["O", "2i", 0.2075, 0.2542, 0.462], ["O", "2i", 0.2378, 0.299, 0.0275], ["O", "2i", 0.2557, 0.7955, 0.4502], ["O", "2i", 0.3098, 0.7691, 0.0454], ["O", "2i", 0.439, 0.5389, 0.77]], "relaxed_in": "r²SCAN", "starting_structure": "a calculated one from the Alexandria database"}, "values": {"sites": {"Sb1": {"isomer_shift_mm_per_s": 7.51, "quadrupole_coupling_mm_per_s": 0.54, "Vzz_1e21_V_per_m2": -1.24, "asymmetry": 0.33, "Vzz_axis": "at 27° to its shortest bond (to O)"}, "Sb2": {"isomer_shift_mm_per_s": 7.52, "quadrupole_coupling_mm_per_s": 0.66, "Vzz_1e21_V_per_m2": -1.51, "asymmetry": 0.4, "Vzz_axis": "at 45° to its shortest bond (to O)"}}, "mean_isomer_shift_mm_per_s": 7.51}, "ground_state": {"method": "r²SCAN", "program": "dft", "energy_above_hull_meV_per_atom": 19, "magnetic_order": "none"}, "notes_on_the_results": {"notes": ["By Löwdin's projections, Sb1's valence shell holds 0.98 s and 1.80 p electrons, of which the p orbital along the axis of Vzz holds 0.60 electrons, and the two across it 0.60 each on average; Sb2's valence shell holds 0.97 s and 1.79 p electrons, of which the p orbital along the axis of Vzz holds 0.60 electrons, and the two across it 0.60 each on average. These counts move charge from anions to cations, so they compare only between sites with like neighbours, and to about 0.03 electron. In our tests an imbalance of under 0.2 electron followed the gradient poorly. In a few test crystals an s electron was worth about −19 mm/s of shift, and a p electron +1.", "The remaining notes are on the crystal's structure and ground state.", "Without spin–orbit coupling, a wide gap in r²SCAN of an oxide of Bi is typically within about 10% of the measured edge of absorption."]}, "run_times": {"this_property": ["r²SCAN single point with electric field gradients (20 atoms, 120 k-points): 10 s on 16 vCPUs (AMD EPYC).", "r²SCAN single point (20 atoms, 120 k-points): 17 s on 16 vCPUs (AMD EPYC).", "Together these used 7.2 vCPU-minutes."]}}